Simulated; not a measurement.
{"formula": "Ti4TaFe5", "space_group": "P4/mmm", "property": "Bader charges", "method": {"name": "r²SCAN, with Bader's analysis of the density", "program": "our DFT code", "known_error": "In our tests on over 100 crystals, our DFT code's and VASP's mean charges of an element differed by 0.01 e in the median, and by about 0.3 e at most, in perchlorates, where our DFT code's match a calculation with all the electrons."}, "notes": ["Sites are numbered by element in the order of the structure's list, and are given only where an element's atoms differ by 0.05 e or more.", "A Bader charge is not an oxidation state: in a salt it's usually smaller, and in an alloy it also counts how the atoms share the space.", "Our own script averages the atoms' charges, and gives any maximum of the density on a bond between two like atoms of a non-metal or metalloid to those atoms.", "Electrons between the atoms, as in an electride, count as an atom's unless the density has a maximum there.", "The values leave out spin–orbit coupling.", "The remaining notes are on the crystal's structure and ground state.", "r²SCAN puts the magnetic metals Cr, Fe and Co too low in energy beside many of their compounds, so one that has been made can seem unstable, most of all where that element is among its competing phases.", "r²SCAN can give a metal moments that are too large, or that the real one lacks, and can choose the wrong order."], "caution": "The crystal's structure or ground state is in some doubt; see the notes after the results.", "values": {"mean_charges_e": {"Ti": 1.29, "Ta": 0.81, "Fe": -1.2}, "charges_of_unlike_sites_e": {"Fe1": -1.31, "Fe2": -1.02, "Fe3": -1.32}, "mean_basin_volumes_Å3": {"Ti": 9.6, "Ta": 14.2, "Fe": 15.7}}, "structure": {"cell": {"a": 2.955, "c": 14.986}, "sites": [["Ti", "2g", 0, 0, 0.2053], ["Ti", "2g", 0, 0, 0.4018], ["Ta", "1a", 0, 0, 0], ["Fe", "1d", 0.5, 0.5, 0.5], ["Fe", "2h", 0.5, 0.5, 0.1052], ["Fe", "2h", 0.5, 0.5, 0.3039]], "relaxed_in": "r²SCAN", "starting_structure": "a calculated one from the Alexandria database"}, "ground_state": {"method": "r²SCAN", "program": "our DFT code", "energy_above_hull_meV_per_atom": 26, "magnetic_order": "antiferromagnetic", "kind_of_order_is_decided_in_this_method": false}, "notes_on_the_results": {"notes": ["The remaining notes are on the crystal's structure and ground state.", "The magnetic order is undecided, since the lowest states are too close to rank with confidence.", "In its magnetic order, a distortion strains the crystal by up to 0.2%, which is averaged out in the structure that is given."]}, "run_times": {"this_property": ["Our DFT code, r²SCAN single point with Bader charges (20 atoms, 392 k-points, spin-polarised): 3.4 min on 16 vCPUs (AMD EPYC)."]}}